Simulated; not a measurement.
{"formula": "Pd2AuBi", "space_group": "P4/mmm", "property": "electric field gradients and quadrupole couplings", "method": {"name": "r²SCAN", "program": "our DFT code", "known_error": "These runs use's own PAW data, which differ from the ground state's."}, "notes": ["Spin–orbit coupling is left out, which can move the gradients at and beside Au and Bi. In our tests it moved some heavy elements' by next to nothing, and Bi's in Bi₂Se₃ by over half."], "caution": "Some of these results are doubtful; see the notes after them.", "values": {"sites": {"Pd": {"Vzz_1e21_V_per_m2": -0.79, "asymmetry": 0.0, "isotope": "105Pd", "quadrupole_coupling_size_MHz": 12.6, "highest_NQR_line_MHz": 3.78}, "Au": {"Vzz_1e21_V_per_m2": 8.39, "asymmetry": 0.0, "isotope": "197Au", "quadrupole_coupling_size_MHz": 111, "highest_NQR_line_MHz": 55.5}, "Bi": {"Vzz_1e21_V_per_m2": 8.63, "asymmetry": 0.0, "Vzz_axis": "along c (towards a neighbouring Au)", "isotope": "209Bi", "quadrupole_coupling_size_MHz": 88.0, "highest_NQR_line_MHz": 14.7}}}, "structure": {"cell": {"a": 3.481, "c": 6.082}, "sites": [["Pd", "2g", 0, 0, 0.2386], ["Au", "1c", 0.5, 0.5, 0], ["Bi", "1d", 0.5, 0.5, 0.5]], "relaxed_in": "r²SCAN", "starting_structure": "a calculated one from the Alexandria database"}, "ground_state": {"method": "r²SCAN", "program": "our DFT code", "energy_above_hull_meV_per_atom": 55, "magnetic_order": "none"}, "notes_on_the_results": {"notes": ["The gradients are for atoms at rest. Vzz is the tensor's principal value of largest size. A coupling is the size of eQVzz/h, for the isotope's tabulated quadrupole moment Q (Stone, IAEA, INDC(NDS)-0833, 2021, and for Bi arXiv:2503.19488).", "By Löwdin's projections in our DFT code, Bi's p orbital along the axis of Vzz holds 1.05 electrons, and the two across it 1.01 each on average. These counts move charge from anions to cations, so they compare only between sites with like neighbours, and to about 0.03 electron. In our tests an imbalance of under 0.2 electron followed the gradient poorly.", "The gradient at Pd is what is left of large parts that cancel. In our repeats of gradients over 0.3 × 10²¹ V/m² that passed our other checks, our DFT code's and VASP's sizes differed by over a quarter at 3 of 36 sites of Pd.", "The gradient at Au is less sure than the known error says. Those of linear gold(I) were 11 to 38% too small, and those of square-planar gold(III) up to 1.9 mm/s off, most of all where the measured one is near zero.", "At Pd and Au, a coarser mesh of k-points may change the gradient by up to a quarter, or by 0.04 × 10²¹ V/m² where it is small.", "The remaining notes are on the crystal's structure and ground state.", "Another structure of this formula, one from the Materials Project in space group Fm-3m, lies 30 meV per atom below the crystal."]}, "run_times": {"this_property": ["Our DFT code, r²SCAN single point with electric field gradients (4 atoms, 13,312 k-points): 78 s on 4 vCPUs (Intel Xeon).", "Our DFT code, r²SCAN single point with electric field gradients on a coarser k-mesh as a check (4 atoms, 5,202 k-points): 52 s on 4 vCPUs (Intel Xeon).", "Our DFT code, r²SCAN single point (4 atoms, 2,800 k-points): 24 s on 4 vCPUs (Intel Xeon).", "Together these used 10 vCPU-minutes."]}}